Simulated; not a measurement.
{"formula": "CuInTe2", "space_group": "I-42d", "property": "a calculation that gave no result", "of": "the gap in a hybrid whose exact exchange follows the crystal's screening at every distance", "method": {"name": "a range-separated dielectric-dependent hybrid, starting from the crystal as relaxed in r²SCAN+rVV10", "program": "dft", "in_general": "DD-RSH-CAM (Chen et al., 2018, Phys. Rev. Materials 2, 073803) has full exact exchange at short range, and at long range a share 1/ε∞, by r²SCAN. Elements beyond Ni bring spin–orbit coupling, except beside some lanthanides. Zero-point motion is omitted. On 37 semiconductors without O or Cu, at measured cells, its mean error was 0.16 eV, and plain HSE06's 0.22. Many oxides' gaps are 0.5 to 1 eV too wide. The DFT code gives the permittivity, the screening and the levels. Our own scripts fit the range, and find the band edges, taking levels between the k-mesh's points from a like hybrid of shorter range."}, "notes": ["Its times may leave out other runs that it had begun."], "structure": {"cell": {"a": 6.199, "c": 12.415}, "sites": [["Cu", "4a", 0, 0, 0], ["In", "4b", 0, 0, 0.5], ["Te", "8d", 0.2156, 0.25, 0.125]], "relaxed_in": "r²SCAN+rVV10", "starting_structure": "a measured one from the Crystallography Open Database"}, "notes_on_the_results": {"notes": ["The permittivity in r²SCAN didn't converge, so there is no share of exact exchange to take from it. Its last run gave 11.8 on average, which can't be trusted."]}, "run_times": {"this_calculation": ["r²SCAN DFPT permittivity and Born charges with their ground state (8 atoms, 144 k-points, 1,152-point k-mesh for the field's response in a reduced basis): 4.0 min on 16 vCPUs (Intel Xeon).", "r²SCAN DFPT permittivity and Born charges with their ground state (8 atoms, 800 k-points, 1,600-point k-mesh for the field's response in a reduced basis): 13 min on 32 vCPUs (AMD EPYC).", "Together these used 8.2 vCPU-hours."]}}